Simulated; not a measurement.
{"material": "amorphous SiO₂/largely crystalline HfO₂ with an oxide layer of 75% Ba and 25% Nb", "family": "dipole layers between amorphous silica and largely crystalline hafnia", "design": {"dopant": "Nb", "codopant": "Ba", "share": 75}, "added_cations_1e14_per_cm2": {"Ba": 5.44, "Nb": 1.81}, "method": "Learned potentials made this structure. NEP89 quenched the two films, and PET-MAD relaxed them, and then, with every mass set to 25 u, melted the middle of the stack at 5000 K, held it at 3200 K for 4.5 ps, cooled it to 1400 K in 9 ps and then to 100 K, and relaxed it. r²SCAN at 500 eV (PAW, Γ point, dipole correction) then relaxed it for up to 12 steps, towards 0.12 eV/Å. Atoms tagged 0 stayed where the potentials put them, and those tagged 2 moved as one body. The undoped stacks' and crystalline oxides' values were calculated beforehand in the DFT code, with the same PAW files. A threshold shift is the vacuum step of a blank, which is the same stack with a layer of HfO₂, less this stack's.", "check_against_measurements": "This method missed its check: for six elements, differences between mean shifts were 0.32 V off, where 0.25 was allowed and predicting no change gives 0.44. That supports a large change's direction, and not its size. The other quantities are unchecked. No measured shift was compared for Ba. No measured shift was compared for Nb.", "limits": "There is no silicon channel, gate metal or fixed charge, and the layer was put at the interface by hand. The potentials have no explicit long-range electrostatics. PET-MAD's energies favour large dipoles more than r²SCAN's do, so it probably exaggerates differences between layers. The slab's free faces can set its gap. The melt's height is fixed by an assumed volume for each oxide, which the added thickness mostly repeats.", "note": "This is one small glass. Its step scatters from glass to glass by 0.6 to 1.2 V, depending on the layer, so only the mean of many is a prediction. A state's shares are as the DFT code divides it among the atoms, and another division would give other shares.", "zero_of_the_shifts": "The blank only adds HfO₂ to HfO₂, which should shift nothing, yet its vacuum step lies 0.26 ± 0.05 V from that of the stack with no layer, for an unknown cause. So the zero of these shifts is unsure by about that much, and those from the blank were mostly more negative than the measured ones.", "threshold_shift_of_all_cells_V": {"mean": -1.18, "standard_error": 0.075, "cells": 127, "mean_from_the_stack_with_no_layer": -0.92}, "r2SCAN": {"vacuum_step_hafnia_less_silica_eV": 0.317, "slab_gap_eV": 2.985, "highest_filled_state_shares": {"Si": 0.0, "O": 0.94, "Hf": 0.06, "Ba": 0.0, "Nb": 0.0}, "lowest_empty_state_shares": {"Si": 0.02, "O": 0.33, "Hf": 0.02, "Ba": 0.01, "Nb": 0.61}, "threshold_shift_V": -2.158, "largest_force_left_eV_per_angstrom": 0.071, "dopants": {"Ba": {"effective_coordination_number": 6.01, "oxygen_bond_angstrom": 2.744, "share_of_its_oxygens_on_Si": 0.55, "share_of_its_oxygens_on_Hf": 0.59}, "Nb": {"effective_coordination_number": 4.6, "oxygen_bond_angstrom": 1.929, "share_of_its_oxygens_on_Si": 0.2, "share_of_its_oxygens_on_Hf": 0.7}}, "Si_O_Si_bridges": 41, "oxygens_on_one_Si": 14, "O_O_bonds": 0}, "structure_from_the_learned_potentials": {"cell_angstrom": [10.5, 10.5, 30.0], "elements": "Si O O O O Si Si O O O Si O Si O O Si Si O Si Si O O O O O O O Si O O Si O O O O O O O Si O Si Si O O Si O Si O O O O Si O O O O Si O O O Si O O Si O O Si O O Si Si Si O O O O Hf O O Hf Hf O O O O O Hf O O O O O Hf O O O Hf O O O O O O Hf O O Hf Hf Hf O O O O O Hf O O Hf Hf Hf O O Hf O O Hf O O O O Hf Hf O O Hf O Hf O Hf Hf O Hf Hf O Ba Ba Ba Ba O O O O Nb Ba O O Nb O Ba O O O O", "tags": "1111101001001000110101010100110100111100100110101001001000011110010110111121112112111211121211222122111121221212211111122222212121221122221222221111111111111111111", "positions_angstrom": [[6.254, 3.791, 11.672], [6.456, 9.672, 12.664], [3.702, 6.345, 10.166], [7.644, 9.184, 16.703], [2.299, 2.731, 11.86], [1.683, 9.349, 6.043], [9.108, 7.11, 9.681], [3.358, 4.165, 8.639], [4.925, 0.256, 5.8], [8.939, 8.742, 10.154], [9.61, 0.079, 6.227], [5.833, 0.377, 8.267], [3.169, 2.439, 14.922], [0.012, 7.313, 8.919], [5.95, 8.423, 5.471], [5.747, 9.278, 8.537], [7.831, 1.892, 10.078], [2.13, 3.654, 15.155], [7.364, 8.308, 6.315], [5.899, 2.749, 14.381], [2.105, 6.207, 7.886], [0.314, 4.484, 12.446], [8.967, 1.576, 6.049], [6.77, 3.113, 13.065], [4.511, 8.769, 7.592], [5.504, 9.177, 10.143], [7.072, 8.589, 7.898], [4.584, 9.181, 5.998], [6.615, 0.984, 10.637], [2.341, 1.109, 14.493], [1.116, 0.447, 8.348], [4.338, 2.794, 13.849], [8.209, 4.13, 6.739], [3.106, 8.949, 5.32], [9.185, 3.847, 15.204], [4.281, 7.45, 12.6], [7.498, 3.391, 10.684], [6.021, 1.312, 15.144], [8.014, 2.541, 6.971], [8.266, 6.064, 8.64], [6.794, 7.961, 17.47], [0.682, 6.831, 7.515], [0.907, 7.991, 6.436], [10.253, 9.918, 12.178], [5.782, 10.281, 11.377], [1.533, 2.036, 8.333], [9.866, 10.074, 10.637], [8.243, 2.182, 8.543], [1.538, 4.899, 10.234], [2.145, 10.183, 7.355], [6.48, 2.259, 6.564], [3.736, 1.982, 11.35], [10.131, 0.107, 7.785], [10.202, 5.732, 6.859], [4.883, 3.08, 11.221], [7.892, 6.78, 6.146], [8.597, 5.654, 7.09], [3.987, 2.076, 7.373], [8.492, 9.428, 5.908], [9.186, 6.222, 11.021], [1.805, 4.328, 11.738], [3.006, 5.198, 12.394], [9.145, 1.065, 10.599], [5.31, 1.259, 7.004], [0.48, 10.253, 5.349], [3.421, 1.63, 9.818], [3.064, 2.584, 8.571], [0.858, 10.272, 9.85], [5.728, 5.335, 11.736], [2.675, 5.5, 9.206], [4.265, 6.123, 11.753], [9.767, 5.858, 12.51], [3.854, 2.346, 16.444], [0.625, 1.888, 16.895], [2.124, 9.246, 22.866], [0.648, 4.61, 17.299], [9.086, 10.484, 17.006], [0.453, 0.176, 21.055], [9.122, 9.246, 22.865], [2.123, 3.309, 17.317], [3.874, 9.746, 18.717], [3.874, 8.92, 24.679], [5.904, 3.7, 18.62], [5.471, 0.908, 18.511], [7.28, 5.464, 21.014], [2.12, 1.274, 22.665], [0.713, 9.552, 19.352], [2.43, 8.445, 19.145], [9.243, 2.952, 19.041], [5.623, 3.995, 22.865], [6.258, 3.793, 15.568], [9.124, 3.998, 22.868], [7.796, 4.281, 19.489], [5.315, 8.549, 17.791], [3.873, 1.227, 24.619], [0.372, 6.479, 24.63], [3.875, 10.359, 23.148], [0.297, 2.702, 21.008], [7.373, 6.478, 24.624], [2.124, 3.998, 22.863], [9.427, 0.215, 18.981], [9.456, 5.55, 19.765], [2.268, 3.348, 19.346], [5.804, 1.164, 20.574], [0.376, 3.668, 24.678], [7.441, 0.075, 21.029], [5.623, 7.774, 24.255], [0.372, 10.361, 23.15], [8.576, 7.07, 20.512], [7.372, 3.668, 24.68], [7.358, 2.622, 20.62], [0.372, 8.922, 24.678], [9.121, 1.274, 22.668], [4.146, 2.519, 20.646], [9.612, 3.278, 17.096], [10.297, 8.03, 20.247], [8.125, 4.736, 17.405], [6.029, 2.2, 17.059], [9.178, 1.519, 20.567], [9.122, 7.774, 24.256], [9.124, 6.526, 22.671], [3.874, 6.478, 24.627], [5.622, 2.523, 24.254], [5.621, 1.273, 22.669], [0.373, 1.228, 24.621], [1.988, 1.797, 20.678], [7.371, 8.919, 24.679], [3.254, 10.108, 16.83], [5.621, 6.521, 22.671], [6.731, 6.852, 16.218], [9.123, 2.523, 24.254], [2.122, 7.775, 24.259], [9.961, 0.038, 15.175], [8.023, 1.75, 16.97], [0.373, 5.113, 23.156], [5.624, 9.245, 22.863], [3.874, 5.112, 23.154], [7.374, 1.227, 24.626], [1.55, 10.183, 15.837], [7.374, 5.11, 23.153], [2.122, 6.526, 22.674], [2.123, 2.523, 24.251], [7.374, 10.361, 23.152], [3.873, 3.669, 24.679], [10.286, 1.998, 13.537], [1.437, 6.229, 15.239], [2.11, 8.766, 12.078], [1.491, 6.095, 19.714], [3.904, 5.298, 20.821], [3.456, 4.847, 17.908], [7.536, 7.501, 18.837], [2.168, 0.579, 19.098], [8.1, 5.475, 15.57], [4.877, 9.198, 14.903], [9.392, 6.671, 15.764], [8.462, 5.701, 13.47], [4.179, 4.095, 19.516], [4.296, 0.521, 11.888], [8.636, 8.656, 13.782], [0.238, 7.027, 13.006], [0.354, 9.361, 17.319], [2.102, 8.732, 14.688], [4.236, 10.34, 20.76]]}, "structure_after_r2SCAN": {"cell_angstrom": [10.5, 10.5, 30.0], "elements": "Si O O O O Si Si O O O Si O Si O O Si Si O Si Si O O O O O O O Si O O Si O O O O O O O Si O Si Si O O Si O Si O O O O Si O O O O Si O O O Si O O Si O O Si O O Si Si Si O O O O Hf O O Hf Hf O O O O O Hf O O O O O Hf O O O Hf O O O O O O Hf O O Hf Hf Hf O O O O O Hf O O Hf Hf Hf O O Hf O O Hf O O O O Hf Hf O O Hf O Hf O Hf Hf O Hf Hf O Ba Ba Ba Ba O O O O Nb Ba O O Nb O Ba O O O O", "tags": "1111101001001000110101010100110100111100100110101001001000011110010110111121112112111211121211222122111121221212211111122222212121221122221222221111111111111111111", "positions_angstrom": [[6.34, 3.786, 11.64], [6.551, 9.625, 12.63], [3.742, 6.332, 10.13], [7.833, 8.966, 16.638], [2.402, 2.72, 11.86], [1.683, 9.349, 6.043], [9.122, 7.085, 9.702], [3.358, 4.165, 8.639], [4.925, 0.256, 5.8], [8.945, 8.714, 10.162], [9.61, 0.079, 6.227], [5.833, 0.377, 8.267], [3.367, 2.395, 14.86], [0.012, 7.313, 8.919], [5.95, 8.423, 5.471], [5.747, 9.278, 8.537], [7.887, 1.879, 10.084], [2.419, 3.673, 15.127], [7.364, 8.308, 6.315], [6.102, 2.665, 14.333], [2.105, 6.207, 7.886], [0.402, 4.42, 12.44], [8.967, 1.576, 6.049], [6.917, 3.096, 12.999], [4.511, 8.769, 7.592], [5.536, 9.163, 10.137], [7.072, 8.589, 7.898], [4.584, 9.181, 5.998], [6.682, 0.957, 10.628], [2.488, 1.105, 14.42], [1.116, 0.447, 8.348], [4.544, 2.716, 13.788], [8.209, 4.13, 6.739], [3.106, 8.949, 5.32], [9.428, 3.675, 15.171], [4.37, 7.435, 12.551], [7.57, 3.393, 10.636], [6.281, 1.21, 15.037], [8.014, 2.541, 6.971], [8.266, 6.064, 8.64], [7.01, 7.735, 17.433], [0.682, 6.831, 7.515], [0.907, 7.991, 6.436], [10.298, 9.867, 12.163], [5.851, 10.256, 11.372], [1.533, 2.036, 8.333], [9.891, 10.037, 10.634], [8.243, 2.182, 8.543], [1.566, 4.893, 10.248], [2.145, 10.183, 7.355], [6.48, 2.259, 6.564], [3.83, 1.973, 11.339], [10.131, 0.107, 7.785], [10.202, 5.732, 6.859], [4.977, 3.066, 11.162], [7.892, 6.78, 6.146], [8.597, 5.654, 7.09], [3.987, 2.076, 7.373], [8.492, 9.428, 5.908], [9.26, 6.186, 11.027], [1.888, 4.302, 11.743], [3.1, 5.178, 12.358], [9.203, 1.042, 10.581], [5.31, 1.259, 7.004], [0.48, 10.253, 5.349], [3.448, 1.636, 9.812], [3.064, 2.584, 8.571], [0.876, 10.247, 9.831], [5.804, 5.328, 11.688], [2.675, 5.5, 9.206], [4.339, 6.108, 11.707], [9.87, 5.787, 12.508], [4.096, 2.232, 16.356], [0.973, 1.768, 16.822], [2.44, 8.963, 22.802], [0.89, 4.476, 17.29], [9.275, 10.26, 16.968], [0.754, -0.075, 20.983], [9.438, 8.963, 22.801], [2.429, 3.259, 17.273], [4.118, 9.545, 18.646], [4.19, 8.636, 24.615], [6.194, 3.476, 18.547], [5.745, 0.688, 18.424], [7.574, 5.212, 20.945], [2.435, 0.99, 22.601], [0.967, 9.329, 19.263], [2.677, 8.214, 19.002], [9.559, 2.73, 18.987], [5.939, 3.711, 22.801], [6.493, 3.68, 15.528], [9.44, 3.715, 22.804], [8.092, 4.04, 19.437], [5.527, 8.314, 17.737], [4.188, 0.944, 24.555], [0.688, 6.196, 24.566], [4.19, 10.076, 23.084], [0.622, 2.46, 20.949], [7.689, 6.195, 24.56], [2.44, 3.714, 22.799], [9.7, 0.009, 18.913], [9.742, 5.336, 19.693], [2.604, 3.106, 19.283], [6.117, 0.895, 20.515], [0.691, 3.385, 24.614], [7.742, -0.195, 20.956], [5.938, 7.49, 24.191], [0.688, 10.078, 23.085], [8.857, 6.832, 20.456], [7.687, 3.385, 24.616], [7.65, 2.357, 20.544], [0.688, 8.638, 24.614], [9.436, 0.991, 22.604], [4.456, 2.273, 20.587], [9.912, 3.079, 17.054], [10.555, 7.822, 20.169], [8.396, 4.524, 17.375], [6.288, 2.008, 17.005], [9.492, 1.289, 20.515], [9.438, 7.491, 24.192], [9.44, 6.242, 22.607], [4.19, 6.194, 24.563], [5.938, 2.239, 24.19], [5.936, 0.99, 22.604], [0.688, 0.944, 24.557], [2.302, 1.546, 20.626], [7.687, 8.636, 24.615], [3.513, 9.979, 16.744], [5.936, 6.238, 22.607], [6.914, 6.612, 16.208], [9.439, 2.239, 24.19], [2.438, 7.492, 24.195], [10.13, -0.062, 15.148], [8.278, 1.557, 16.926], [0.689, 4.83, 23.092], [5.94, 8.961, 22.799], [4.19, 4.828, 23.09], [7.689, 0.943, 24.562], [1.775, 10.175, 15.823], [7.689, 4.826, 23.089], [2.437, 6.242, 22.61], [2.439, 2.239, 24.187], [7.69, 10.077, 23.088], [4.188, 3.385, 24.615], [10.383, 1.887, 13.493], [1.573, 6.234, 15.295], [2.188, 8.748, 12.089], [1.809, 5.904, 19.735], [4.218, 5.061, 20.806], [3.749, 4.73, 17.929], [7.786, 7.29, 18.783], [2.438, 0.339, 19.035], [8.304, 5.279, 15.57], [5.041, 9.018, 14.867], [9.562, 6.525, 15.75], [8.583, 5.579, 13.468], [4.486, 3.874, 19.497], [4.378, 0.503, 11.85], [8.748, 8.55, 13.793], [0.344, 6.959, 12.995], [0.596, 9.204, 17.216], [2.278, 8.731, 14.618], [4.531, 10.078, 20.671]]}, "run_times": ["melt and quench of 2 cells with the learned potential PET-MAD, 64 runs (163 atoms): 2,901 to 10,385 s each on 4 vCPUs (AMD EPYC, Intel Xeon).", "r²SCAN relaxation, 127 runs (163 atoms): 127 to 1,508 s each on 16 vCPUs (AMD EPYC, Intel Xeon).", "HSE06 single point, 4 runs (163 atoms): 476 to 915 s each on 16 vCPUs (AMD EPYC, Intel Xeon)."]}